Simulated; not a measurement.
{"formula": "Bi2S2ICl", "space_group": "Pmm2", "property": "electric field gradients and quadrupole couplings", "method": {"name": "r²SCAN+rVV10", "program": "dft", "known_error": "In our tests on 74 crystals, 83 quadrupole couplings of various elements lay typically 10% from the measured ones, and within 25% four times in five, though small ones can be far off."}, "notes": ["The gradients are for atoms at rest. Vzz is the tensor's principal value of largest size. A coupling is the size of eQVzz/h, for the isotope's tabulated quadrupole moment Q (Stone, IAEA, INDC(NDS)-0833, 2021, and for Bi arXiv:2503.19488). A site's number counts its element's sites in the structure's order. The gradients are calculated with harder PAW data than usual, which can change the gradients at elements other than Bi by about a tenth.", "Spin–orbit coupling is left out, which can move the gradients at and beside Bi and I. In our tests it moved some heavy elements' by next to nothing, and Bi's in Bi₂Se₃ by over half.", "The remaining notes are on the crystal's structure and ground state.", "Without spin–orbit coupling, the gap in r²SCAN+rVV10 of a compound of Pb, Bi or Po can be far wider than the real one, as it is in PbTe and Bi₂Te₃.", "With spin–orbit coupling a gap in r²SCAN+rVV10 is usually too narrow, so it needn't be nearer the real one than the gap without."], "caution": "The crystal's structure or ground state is in some doubt; see the notes after the results.", "values": {"sites": {"Bi1": {"Vzz_1e21_V_per_m2": 3.84, "asymmetry": 0.44, "Vzz_axis": "along c", "isotope": "209Bi", "quadrupole_coupling_size_MHz": 39.2, "highest_NQR_line_MHz": 6.43}, "Bi2": {"Vzz_1e21_V_per_m2": 12.0, "asymmetry": 0.19, "Vzz_axis": "along b (towards a neighbouring S)", "isotope": "209Bi", "quadrupole_coupling_size_MHz": 123, "highest_NQR_line_MHz": 20.4}, "S1": {"Vzz_1e21_V_per_m2": 5.34, "asymmetry": 0.25, "isotope": "33S", "quadrupole_coupling_size_MHz": 8.96, "highest_NQR_line_MHz": 4.53}, "S2": {"Vzz_1e21_V_per_m2": 5.1, "asymmetry": 0.64, "isotope": "33S", "quadrupole_coupling_size_MHz": 8.57, "highest_NQR_line_MHz": 4.56}, "I": {"Vzz_1e21_V_per_m2": -35.7, "asymmetry": 0.36, "isotope": "127I", "quadrupole_coupling_size_MHz": 593, "highest_NQR_line_MHz": 174}, "Cl": {"Vzz_1e21_V_per_m2": -8.4, "asymmetry": 0.39, "isotope": "35Cl", "quadrupole_coupling_size_MHz": 16.6, "highest_NQR_line_MHz": 8.5}}}, "structure": {"cell": {"a": 4.15, "b": 5.547, "c": 8.172}, "sites": [["Bi", "1a", 0, 0, 0], ["Bi", "1d", 0.5, 0.5, 0.2837], ["S", "1b", 0, 0.5, 0.0519], ["S", "1c", 0.5, 0, 0.231], ["I", "1b", 0, 0.5, 0.5613], ["Cl", "1c", 0.5, 0, 0.774]], "relaxed_in": "r²SCAN+rVV10", "starting_structure": "a calculated one, made by putting other elements into a structure from the Materials Project or the Crystallography Open Database and relaxing it with the learned potential PET-OMat"}, "ground_state": {"method": "r²SCAN+rVV10", "program": "dft", "energy_above_hull_meV_per_atom": 57, "magnetic_order": "none"}, "notes_on_the_results": {"notes": ["By Löwdin's projections, Bi1's p orbital along the axis of Vzz holds 0.66 electrons, and the two across it 0.68 each on average; Bi2's p orbital along the axis of Vzz holds 0.69 electrons, and the two across it 0.75 each on average. These counts move charge from anions to cations, so they compare only between sites with like neighbours, and to about 0.03 electron. In our tests an imbalance of under 0.2 electron followed the gradient poorly.", "The remaining notes are on the crystal's structure and ground state.", "The crystal's relaxation moved far from the starting structure."]}, "run_times": {"this_property": ["r²SCAN+rVV10 single point with electric field gradients (6 atoms, 210 k-points, 800 eV cutoff): 18 s on 4 vCPUs (AMD EPYC).", "r²SCAN+rVV10 single point (6 atoms, 210 k-points): 11 s on 4 vCPUs (AMD EPYC).", "Together these used 1.9 vCPU-minutes."]}}